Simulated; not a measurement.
{"formula": "Ba2CuO2I", "space_group": "P2_1/m", "property": "dielectric response", "method": {"name": "r²SCAN perturbation theory for the field, and r²SCAN+rVV10 finite displacements for the vibrations, at 0 K", "program": "dft", "known_error": "In our tests against measurements, in r²SCAN, electronic permittivities under 5, in transition metals' compounds, were typically 10% off (4 crystals), and static ones under 20 were 4% off (85, mostly measured at room temperature)."}, "notes": ["Our six compounds of Cu had electronic permittivities 15 to 38% too high.", "The indices and the reflectance, at normal incidence, hold well below the gap and above the vibrations, and the polarisability is by Clausius and Mossotti's relation. A single permittivity is a mean over directions, and the single index and the reflectance follow from the mean electronic permittivity. The principal indices are listed lowest first, and the birefringence is their spread.", "Tensors have x along a and y in the plane of a and b, and a Born tensor is that of the atom at its site's listed position, with a row for each direction of the field. An element's sites are numbered in the structure's order.", "The listed frequencies are harmonic, at Γ and transverse, with each degenerate set given once. Stability away from Γ wasn't calculated.", "The values leave out spin–orbit coupling.", "The remaining notes are on the crystal's structure and ground state.", "r²SCAN binds monovalent Cu in oxides too weakly against divalent Cu and the metal, by about 0.1 eV for each Cu atom in our test against measurement. So it makes Cu₂O unstable against CuO and Cu, though the real one is stable.", "r²SCAN+rVV10 puts Cu's and Ag's filled d levels too high, so such a compound's gap is typically 0.8 to 1.5 eV too narrow, and can close."], "structure": {"cell": {"a": 10.955, "b": 4.388, "c": 13.924, "beta": 91.61}, "sites": [["Ba", "2e", 0.0825, 0.25, 0.4045], ["Ba", "2e", 0.202, 0.25, 0.8951], ["Ba", "2e", 0.5922, 0.25, 0.3214], ["Ba", "2e", 0.6685, 0.25, 0.8555], ["Cu", "2e", 0.1665, 0.25, 0.6538], ["Cu", "2e", 0.5668, 0.25, 0.0914], ["O", "2e", 0.0309, 0.25, 0.5811], ["O", "2e", 0.3019, 0.25, 0.7288], ["O", "2e", 0.4439, 0.25, 0.1738], ["O", "2e", 0.7109, 0.25, 0.0334], ["I", "2e", 0.0639, 0.25, 0.1428], ["I", "2e", 0.6505, 0.25, 0.5868]], "relaxed_in": "r²SCAN+rVV10", "starting_structure": "a measured one from the Crystallography Open Database"}, "values": {"static_permittivity": 8.09, "electronic_permittivity": 3.77, "ionic_permittivity": 4.31, "refractive_index": 1.94, "principal_refractive_indices": [1.912, 1.945, 1.97], "birefringence": 0.058, "reflectance_below_the_gap": 0.103, "electronic_polarisability_Å3_per_formula_unit": 19.2, "static_permittivity_tensor": [[7.18, 0, 0.41], [0, 8.86, 0], [0.41, 0, 8.22]], "electronic_permittivity_tensor": [[3.67, 0, 0.04], [0, 3.88, 0], [0.04, 0, 3.77]], "born_charges_e": [{"site": "Ba1", "mean": 2.64, "tensor": [[2.26, 0, -0.05], [0, 3.03, 0], [-0.09, 0, 2.64]]}, {"site": "Ba2", "mean": 2.67, "tensor": [[2.43, 0, 0], [0, 2.97, 0], [0.06, 0, 2.61]]}, {"site": "Ba3", "mean": 2.66, "tensor": [[2.42, 0, 0.2], [0, 2.84, 0], [0.18, 0, 2.71]]}, {"site": "Ba4", "mean": 2.61, "tensor": [[2.29, 0, 0.1], [0, 2.98, 0], [0.09, 0, 2.56]]}, {"site": "Cu1", "mean": 0.09, "tensor": [[0.89, 0, 0.97], [0, -0.75, 0], [1.09, 0, 0.14]]}, {"site": "Cu2", "mean": 0.11, "tensor": [[0.79, 0, -0.74], [0, -0.56, 0], [-0.79, 0, 0.1]]}, {"site": "O1", "mean": -2.06, "tensor": [[-2.06, 0, -0.44], [0, -2.06, 0], [-0.48, 0, -2.06]]}, {"site": "O2", "mean": -2.07, "tensor": [[-2.1, 0, -0.24], [0, -2.02, 0], [-0.27, 0, -2.1]]}, {"site": "O3", "mean": -2.06, "tensor": [[-2.07, 0, -0.04], [0, -2.1, 0], [0.15, 0, -2.01]]}, {"site": "O4", "mean": -2.04, "tensor": [[-2.08, 0, 0.17], [0, -2.02, 0], [-0.06, 0, -2.03]]}, {"site": "I1", "mean": -1.27, "tensor": [[-1.43, 0, 0.05], [0, -1.16, 0], [0.02, 0, -1.21]]}, {"site": "I2", "mean": -1.28, "tensor": [[-1.33, 0, 0.04], [0, -1.16, 0], [0.1, 0, -1.35]]}], "infrared_active_frequencies_cm-1": [26, 31, 43, 52, 57, 63, 65, 67, 69, 72, 78, 83, 87, 111, 121, 127, 128, 131, 135, 143, 145, 246, 251, 289, 301, 305, 321, 333, 361, 569, 601, 637, 646], "permittivity_that_each_adds": [0.0, 0.04, 0.06, 0.01, 0.39, 0.04, 0.27, 0.07, 0.0, 0.07, 0.21, 0.06, 0.16, 0.01, 0.38, 0.16, 0.23, 0.18, 0.17, 0.26, 0.32, 0.01, 0.05, 0.07, 0.26, 0.31, 0.14, 0.2, 0.04, 0.0, 0.01, 0.06, 0.06], "other_optical_frequencies_cm-1": [24, 30, 34, 44, 54, 57, 59, 63, 64, 65, 82, 83, 85, 97, 98, 110, 122, 124, 125, 133, 135, 139, 156, 250, 251, 254, 279, 302, 312, 345, 355, 589, 606, 621, 665], "highest_polar_longitudinal_frequency_cm-1": 668}, "ground_state": {"method": "r²SCAN+rVV10", "program": "dft", "energy_above_hull_meV_per_atom": 8, "magnetic_order": "none"}, "notes_on_the_results": {"notes": ["Of the 4.31 that the ions add to the mean permittivity, 0.39 comes from the vibration at 57 cm⁻¹ (kinetic energy 73% I and 19% Ba) and 0.38 from that at 121 cm⁻¹ (75% Cu and 24% Ba). The polar vibrations' mean frequency, weighted by what each adds and taken over inverse squares, is 103 cm⁻¹. That leaves out those under 57 cm⁻¹, which together add only 0.10.", "The lowest optical vibration's kinetic energy is 60% Ba, 24% I and 11% Cu, and the highest one's 73% O and 27% Cu.", "The structure's symmetry forbids piezoelectricity."]}, "run_times": {"this_property": ["r²SCAN+rVV10 finite-difference Γ-point phonons with their ground state (24 atoms, 24 k-points): 12 min on 16 vCPUs (Intel Xeon).", "r²SCAN DFPT permittivity and Born charges with their ground state (24 atoms, 24 k-points, further k-points of its own for the field's response): 99 s on 16 vCPUs (Intel Xeon).", "Together these used 3.7 vCPU-hours."]}}